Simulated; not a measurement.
{"formula": "Sc6Si2Te3Se", "space_group": "C2/m", "property": "optical response and colour of a metal", "method": {"name": "r²SCAN", "program": "dft", "known_error": "In our tests on 21 metals, its reflectance near 633 nm missed the measured one by 4 percentage points in the median, but by 19 to 28 in copper, TiN and AuAl₂, and in an earlier test by 38 in VN."}, "notes": ["The spectrum is that of independent particles, without local fields or spin–orbit coupling. The free electrons' damping isn't calculated, but taken as 0.1 eV. The transitions between bands are smeared by 0.1 eV, and their lifetimes, which would smooth peaks and dips, are left out.", "A reflectance is a flat surface's at normal incidence, and the colour is that of its mirror reflection in daylight. They and ε are means over polarisations. The film is free-standing and has that mean ε, and the sunlight is AM1.5G. The sphere is far smaller than the wavelength, and a value for a range is a mean over photon energy. The dip is the lowest clear local minimum from 390 to 750 nm, and its place is only rough.", "The lowest plasmon is taken as the first energy at which ε₁ rises through zero with an ε₂ under 2, or under 5 if that zero is sharp. The strongest peak of energy loss can lie far higher. Over 8 eV ε₁ often grazes zero, so the plasmon can be many eV wide, and another zero could have counted. Its energy hasn't been tested against measurement."], "structure": {"cell": {"a": 17.638, "b": 3.983, "c": 8.126, "beta": 104.59}, "sites": [["Sc", "4i", 0.1645, 0, 0.6117], ["Sc", "4i", 0.1743, 0, 0.0649], ["Sc", "4i", 0.4867, 0, 0.2579], ["Si", "4i", 0.3326, 0, 0.1658], ["Te", "2a", 0, 0, 0], ["Te", "4i", 0.3368, 0, 0.6643], ["Se", "2c", 0, 0, 0.5]], "relaxed_in": "r²SCAN", "starting_structure": "a calculated one from the Alexandria database"}, "values": {"unscreened_plasma_energy_of_free_electrons_eV": 3.22, "least_unscreened_plasma_energy_over_polarisations_eV": 2.48, "polarisation_of_plasmon_and_onset": "in the direction in which the crystal conducts best", "lowest_plasmon_eV": 16.66, "interband_onset_eV": null, "reflectance_percent": {"450 nm": 36, "550 nm": 36, "633 nm": 41, "650 nm": 42}, "permittivity_at_633_nm": {"ε1": 4.3, "ε2": 12}, "dip_in_reflectance": {"wavelength_nm": 500, "reflectance_percent": 35}, "interband_ε2": {"0.5 eV": 8.5, "0.75 eV": 4.4, "1 eV": 6.2, "1.25 eV": 11, "1.5 eV": 14, "2 eV": 12, "3 eV": 9.7, "5 eV": 7.4}, "colour_CIELAB": {"L*": 67, "a*": 4, "b*": 2, "C*": 4}, "sunlight_absorbed_by_an_opaque_piece_percent": 59, "daylight_through_a_10_nm_film_percent": 40, "width_of_hyperbolic_range_eV": 0.06, "absorption_of_a_small_sphere_in_water_um2_per_um3": {"400 to 700 nm": 15, "700 to 1350 nm": 6.1}, "mean_interband_ε2_from_800_to_2500_nm": 8.1}, "ground_state": {"method": "r²SCAN", "program": "dft", "energy_above_hull_meV_per_atom": 9, "magnetic_order": "none"}, "notes_on_the_results": {"notes": ["The free electrons' plasma energy is 3.22 eV (3.7 along b, 3.4 at 45° from a and 2.5 at 30° from c). The plasmon is given for light polarised in the direction in which the crystal conducts best. That polarisation's ε₁ first rises through zero at 0.89 eV, but with an ε₂ of 6.9 that is too damped to count as a plasmon. The lowest zero that is sharp, or has little loss, is the plasmon at 16.66 eV.", "Up to 8 eV, the mean ε₂ of the transitions between bands has local peaks of 14 at 1.6 eV and 11 at 4.1 eV. For light polarised in the direction in which the crystal conducts best, the ε₂ of the transitions between bands is already over 1 at 0.3 eV, the lowest energy that is looked at, so no onset is given. A clear window, in which it stays under 1 just above the plasmon, is looked for only where the plasmon lies under 5 eV.", "At 633 nm, depending on the polarisation, the reflectance runs from 39 to 44%, a contrast of 5 points.", "Between 0.5 and 5 eV, a small sphere of it in water absorbs with its most prominent peak at 0.84 eV, where its cross-section for each volume is 8.3 μm² per μm³ and ε is −2.5 + 6.8i for the polarisation that absorbs most. By 5 eV that cross-section has risen further, to 56. The sphere's plasmon needs ε₁ near −3.5 and a small ε₂.", "From 0.70 eV to 0.76 eV the crystal is hyperbolic: ε₁ is negative for one polarisation and positive for another, and in both larger in size than ε₂. The loss matters least at 0.72 eV, where ε is −11 + 7.3i along b and 5.5 + 4.0i at 36° from a. Its lower end is set by the positive ε₁, and just beyond it ε is 4.0 + 4.2i at 35° from a. Its upper end is set by the negative ε₁, and just beyond it ε is −6.8 + 6.9i along b."]}, "run_times": {"this_property": ["r²SCAN single point with independent-particle optics (12 atoms, 240 k-points, 120-point k-mesh for the optics, 178 bands, k·p interpolation between the k-points): 57 s on 16 vCPUs (AMD EPYC)."]}}